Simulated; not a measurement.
{"material": "amorphous Ti₆₅Al₃₅ oxide", "nominal_atomic_percent": {"Al": 12.39, "O": 64.6, "Ti": 23.01}, "how_its_cells_were_made": "The learned potential PET-MAD-S 1.6 cooled 6 melts of about 98 atoms (starting temperature 2900 to 3400 K) at 63 to 74 K/ps, with its pressure corrected to DFT's, to 45% of their starting temperature, and then to 300 K in a few ps. VASP, in r²SCAN+rVV10 without spin, then relaxed each glass's atoms and volume at 0 K. Springs kept the hot anions from pairing. So fast a quench leaves more disorder than a real glass has, and the composition may really crystallise or unmix.", "cells": 6, "density": {"method": "The volume that VASP's r²SCAN+rVV10 gave after the learned potential's quench.", "known_error": "It was 4% from the measured density (root mean square) in 45 oxide glasses and dense films.", "g_per_cm3": 3.66}, "thermal_conductivity": {"method": "Calculated by the harmonic theory of Allen and Feldman, in r²SCAN+rVV10 without spin, by our plane-wave PAW DFT code. That relaxed each cell's atoms again at its volume, to 0.003 eV/Å, and found its force constants by perturbation theory, at 500 eV and Γ. They were interpolated to 4×4×4 wavevectors, with the long-ranged forces of the Born charges. A mode's diffusivity sums its couplings to the others by the heat flux, and we gave that sum's delta function a Gaussian's standard deviation of 1.3 to 1.4 meV, which is four spacings of the lower half of the modes. The modes have Bose–Einstein statistics, and the structure is frozen at every temperature. Anharmonicity, the long free paths of sound waves, any electrons' heat and a film's interfaces are left out.", "known_error": "It usually reads low, and it failed its check on films. For about 55 bulk oxide glasses at room temperature, it gave a median 0.8 of the measured value, and 0.65 to 1.1 for eight in ten. About a quarter of those were measured as diffusivities, which we multiplied by our own heat capacities. For 19 oxide and nitride films the median was 0.8 too, but that range was 0.5 to 1.6, and it predicted the changes between one laboratory's films no better than assuming none. In–Zn and In–Ga–Zn oxides read 0.45 to 0.75, and no oxide of Hf or Zr could be checked. Other temperatures are nearly unchecked, and the cold values can be much lower still, as Si₃N₄'s was at 100 K.", "numerical_tests": "In tests on three to fourteen oxide cells each, other k-points, a higher cutoff or HSE06 moved the value at 300 K by under 2%. Twice the atoms moved Al₂O₃'s by 2%, and SiO₂'s by −1 ± 8%. VASP's force constants, with our own sum, agreed within 3% in two cells.", "cautions": ["Some of these results are doubtful; see the notes after them."], "at_300_k_w_per_m_k": 1.26, "its_standard_error_over_the_cells": 0.01, "by_cell_at_300_k_w_per_m_k": {"1": 1.27, "2": 1.22, "3": 1.26, "4": 1.25, "5": 1.25, "6": 1.31}, "thermal_diffusivity_at_300_k_mm2_per_s": 0.488, "by_temperature_w_per_m_k": {"100 K": 0.527, "150 K": 0.8, "200 K": 1.0, "250 K": 1.15, "300 K": 1.26, "400 K": 1.4, "500 K": 1.48, "600 K": 1.52}, "notes_on_the_results": {"cautions": ["In cell 1, some interpolated modes away from Γ are imaginary, and are left out."]}}, "minimum_thermal_conductivity": {"method": "Cahill and Pohl's formula, for comparison, with the speeds of sound from Voigt's averages of VASP's r²SCAN+rVV10 elastic constants. For those a learned potential proposed how the ions follow a strain.", "known_error": "For about 75 oxides and nitrides, the value at 300 K was a median 1.0 times the measured one, and 0.7 to 1.6 for eight in ten. Such cells' Young's moduli average about a fifth under the measured ones, so the speeds are probably a tenth low.", "longitudinal_and_transverse_speeds_km_per_s": [7.22, 3.8], "at_300_k_w_per_m_k": 1.3, "at_high_temperature_w_per_m_k": 1.6}, "thermodynamics": {"method": "Our harmonic sums over the same r²SCAN+rVV10 modes of our DFT code, at constant volume.", "known_error": "They weren't checked against measurements. They leave out anharmonicity, expansion, the glass transition and the configurational entropy.", "heat_capacity_j_per_g_k": {"100 K": 0.231, "150 K": 0.39, "200 K": 0.523, "250 K": 0.626, "300 K": 0.705, "400 K": 0.809, "500 K": 0.87, "600 K": 0.908}, "vibrational_entropy_at_300_k_j_per_k_and_mole_of_atoms": 15.6, "zero_point_energy_mev_per_atom": 80.3}, "vibrations": {"method": "Our sums over the same harmonic r²SCAN+rVV10 modes and Allen–Feldman diffusivities of our DFT code, with the cells pooled. A participation ratio is 1 where all atoms share a mode's energy equally.", "known_error": "They weren't checked against measurements. In four cells of various glasses, VASP's wavenumbers agreed within about 5 cm⁻¹ (root mean square). So small a cell describes the lowest band poorly, and overstates a localised mode's participation ratio.", "columns": ["per cent of the modes", "their mean diffusivity in mm²/s", "per cent of the conductivity at 300 K", "their mean participation ratio at Γ", "per cent of the infrared intensity at Γ, by the Born charges of every cell"], "by_wavenumber_per_cm": {"0 to 100": [3.5, 1.064, 10.9, 0.35, 0.4], "100 to 200": [13.7, 0.609, 23.4, 0.44, 3.3], "200 to 300": [17.1, 0.519, 23.1, 0.48, 11.2], "300 to 400": [15.4, 0.459, 16.6, 0.48, 17.5], "400 to 500": [14.0, 0.395, 11.2, 0.44, 18.6], "500 to 600": [12.3, 0.339, 7.1, 0.41, 21.5], "600 to 700": [9.2, 0.292, 3.7, 0.33, 13.0], "700 to 800": [6.5, 0.304, 2.2, 0.29, 7.2], "800 to 900": [5.7, 0.288, 1.4, 0.21, 4.7], "900 to 1000": [2.6, 0.215, 0.4, 0.09, 2.4], "1000 to 1100": [0.1, 0.023, 0.0, 0.02, 0.1]}}, "dielectric_response": {"method": "Perturbation theory in r²SCAN+rVV10 by our DFT code, on a shifted 2×2×2 mesh, with the ions' part from the harmonic modes at Γ. One soft mode can dominate that part in a cell, so these are medians over every cell.", "known_error": "These weren't themselves checked against measurements. In 356 oxide cells both constants were a median 2% above those of a method in VASP, whose static constant erred by about 25% against measured oxides. That one was 1.6 to 1.8 times too high for five of nine films with much La or Zr, and only 0.4 to 0.6 of the four highest measured constants, those of Nb₂O₅, SrTa₂O₆, LaLuO₃ and a bismuth borate.", "electronic_dielectric_constant": 4.56, "static_dielectric_constant": 20.3, "mean_born_charges_e": {"Al": 3.24, "O": -2.36, "Ti": 4.9}}, "run_times": ["r²SCAN+rVV10 relaxation, perturbation theory with a field and Allen–Feldman sums in our DFT code, 6 runs (96 to 99 atoms): 370 to 439 s each on 16 vCPUs (AMD EPYC)."]}